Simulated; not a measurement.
{"formula": "NaI", "space_group": "Fm-3m", "property": "Seebeck coefficient against doping and temperature", "of": {"carriers": "holes"}, "method": {"name": "Boltzmann equation at a constant relaxation time, on HSE06's bands with spin–orbit coupling, as our own script fitted them to its levels and r²SCAN's", "program": "The DFT code and BoltzTraP2 26.3.1", "known_error": "In our only tests with gaps over 1 eV in r²SCAN, on three oxides and TiCoSb, whose gaps reach 2.2 eV, it fell short of all 14 measured coefficients, typically by a third."}, "notes": ["BoltzTraP2 interpolated the bands from 60 k-points that symmetry leaves distinct, and misses further points near the edges by about 1 meV.", "Each mass is that of one parabolic band with as many holes and the same conductivity or Seebeck coefficient.", "While one sign of carrier conducts, the coefficient depends on how the relaxation time changes with energy, and not on its length. The second set of values has scattering in proportion to the density of states, which in doped crystals missed measurements by more, nearly always falling short, and sometimes had the wrong sign.", "Doping only moves the Fermi level in the static crystal's bands, which is crude at 10²¹ per cm³. Phonon drag and polarons are left out, and whether the crystal can be so doped or so heated isn't calculated.", "The remaining notes are on the crystal's structure and ground state.", "The gap of a halide in r²SCAN+rVV10 is typically 25 to 35% too narrow, by our tests.", "With spin–orbit coupling a gap in r²SCAN+rVV10 is usually too narrow, so it needn't be nearer the real one than the gap without."], "caution": "Some of these results are doubtful; see the notes after them.", "values": {"net_doping_per_cm3": [1e+18, 1e+19, 1e+20, 1e+21], "seebeck_coefficient_microvolt_per_K": {"300 K": [603, 406, 215, 73], "600 K": [700, 502, 307, 136], "900 K": [760, 562, 365, 182]}, "seebeck_coefficient_with_scattering_by_density_of_states_microvolt_per_K": {"300 K": [548, 352, 167, 40], "600 K": [640, 442, 248, 82], "900 K": [694, 496, 300, 121]}, "conductivity_over_relaxation_time_1e18_per_ohm_m_s": {"300 K": [0.019, 0.19, 1.8, 17], "600 K": [0.017, 0.17, 1.7, 16], "900 K": [0.016, 0.16, 1.6, 15]}, "fermi_level_below_the_valence_band_top_eV": {"300 K": [-0.12, -0.06, 0.01, 0.14], "600 K": [-0.29, -0.17, -0.05, 0.12], "900 K": [-0.49, -0.31, -0.13, 0.09]}, "conductivity_mass_in_electron_masses": {"300 K": [1.5, 1.5, 1.5, 1.7], "600 K": [1.6, 1.6, 1.6, 1.7], "900 K": [1.7, 1.7, 1.8, 1.8]}, "seebeck_mass_in_electron_masses": {"300 K": [2.3, 2.3, 2.4, 2.5], "600 K": [2.5, 2.5, 2.5, 2.7], "900 K": [2.6, 2.6, 2.6, 2.7]}, "highest_power_factor_over_relaxation_time_1e10_W_per_m_K2_s": {"300 K": 10, "600 K": 30, "900 K": 51}, "doping_at_that_power_factor_per_cm3": {"300 K": 3e+20, "600 K": 1e+21, "900 K": 1e+21}, "seebeck_coefficient_at_that_power_factor_microvolt_per_K": {"300 K": 128, "600 K": 136, "900 K": 182}, "gap_of_these_bands_eV": 4.42}, "structure": {"cell": {"a": 6.396}, "sites": [["Na", "4a", 0, 0, 0], ["I", "4b", 0.5, 0.5, 0.5]], "relaxed_in": "r²SCAN+rVV10", "starting_structure": "a measured one from the Crystallography Open Database"}, "ground_state": {"method": "r²SCAN+rVV10", "program": "dft", "energy_above_hull_meV_per_atom": 0, "magnetic_order": "none"}, "notes_on_the_results": {"notes": ["The bands are r²SCAN's, corrected by a fit to HSE06's own levels at 54 k-points. Near the edges the fit misses a point that is left out of it by about 1 meV, on average.", "The bands have a gap of 4.42 eV, against a gap of 4.21 eV in r²SCAN with spin–orbit coupling.", "Within 0.3 eV of their top, the valence bands have maxima at Γ (one valley, shared by 2 bands).", "The highest power factor is sought among the dopings of 10¹⁷ to 10²¹ per cm³ that give the coefficient the carriers' own sign, and leave the Fermi level within 0.5 eV of the gap. At 600 and 900 K it is still rising at one of those limits."]}, "run_times": {"this_property": ["r²SCAN single point, 2 runs (2 atoms): 3 s (5×5×5 k-mesh) and 4 s (8×8×8 k-mesh) on 4 vCPUs (AMD EPYC).", "r²SCAN single point with band energies, 2 runs (2 atoms, 5×5×5 k-mesh): 3 s (bands at 47 k-points) and 4 s (bands at 2 k-points) on 4 vCPUs (AMD EPYC).", "r²SCAN+SOC single point with band energies, 4 runs (2 atoms, 5×5×5 k-mesh): from 6 s (bands at 10 k-points) to 8 s (bands at 49 k-points) on 4 vCPUs (AMD EPYC), summing to 27 s.", "Gaussian-process model of a hybrid's correction to the bands, 3 runs: 1 s each on 4 vCPUs (AMD EPYC), summing to 3 s.", "HSE06+SOC single point with band energies, 2 runs (2 atoms, 4×4×4 k-mesh, light settings): 11 s (bands at 18 k-points) and 13 s (bands at 28 k-points) on 16 vCPUs (AMD EPYC).", "BoltzTraP2, band interpolation and Boltzmann transport (2 atoms, 4 bands, 60 irreducible k-points): 5 s on 4 vCPUs (AMD EPYC).", "BoltzTraP2, band interpolation and search for valleys (2 atoms, 4 bands, 60 irreducible k-points): 4 s on 4 vCPUs (AMD EPYC).", "Together these used 9.9 vCPU-minutes."]}}